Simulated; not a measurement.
{"formula": "BaIr", "space_group": "P6_3/mmc", "property": "optical response and colour of a metal", "method": {"name": "r²SCAN+rVV10", "program": "dft", "known_error": "In our tests on 21 metals, its reflectance near 633 nm missed the measured one by 4 percentage points in the median, but by 19 to 28 in copper, TiN and AuAl₂, and in an earlier test by 38 in VN."}, "notes": ["The spectrum is that of independent particles, without local fields or spin–orbit coupling. The free electrons' damping isn't calculated, but taken as 0.1 eV. The transitions between bands are smeared by 0.1 eV, and their lifetimes, which would smooth peaks and dips, are left out.", "A reflectance is a flat surface's at normal incidence, and the colour is that of its mirror reflection in daylight. They and ε are means over polarisations. The film is free-standing and has that mean ε, and the sunlight is AM1.5G. The sphere is far smaller than the wavelength, and a value for a range is a mean over photon energy. The dip is the lowest clear local minimum from 390 to 750 nm, and its place is only rough.", "These are the figures of the magnetic order that is given, and can change much with that order. The plasma energy and colour can be far off if the moments are false. Local fields would change ε most for light polarised perpendicular to its layers.", "The lowest plasmon is taken as the first energy at which ε₁ rises through zero with an ε₂ under 2, or under 5 if that zero is sharp. The strongest peak of energy loss can lie far higher. Over 8 eV ε₁ often grazes zero, so the plasmon can be many eV wide, and another zero could have counted. Its energy hasn't been tested against measurement.", "The remaining notes are on the crystal's structure and ground state.", "The magnetic orders were compared without spin–orbit coupling, which is strong on Ir, and can change which is lowest.", "r²SCAN+rVV10 can give a metal moments that are too large, or that the real one lacks, and can choose the wrong order."], "structure": {"cell": {"a": 4.372, "c": 17.178}, "sites": [["Ba", "4f", "1/3", "2/3", 0.6264], ["Ir", "2b", 0, 0, 0.25], ["Ir", "2c", "1/3", "2/3", 0.25]], "relaxed_in": "r²SCAN+rVV10", "starting_structure": "a calculated one from the Alexandria database"}, "values": {"unscreened_plasma_energy_of_free_electrons_eV": 2.8, "least_unscreened_plasma_energy_over_polarisations_eV": 1.44, "polarisation_of_plasmon_and_onset": "across c", "lowest_plasmon_eV": 8.1, "interband_onset_eV": null, "reflectance_percent": {"450 nm": 37, "550 nm": 36, "633 nm": 37, "650 nm": 39}, "permittivity_at_633_nm": {"ε1": 3.1, "ε2": 9.9}, "dip_in_reflectance": {"wavelength_nm": 580, "reflectance_percent": 36}, "interband_ε2": {"0.5 eV": 5.3, "0.75 eV": 8.6, "1 eV": 15, "1.25 eV": 15, "1.5 eV": 18, "2 eV": 9.7, "3 eV": 12, "5 eV": 4.6}, "colour_CIELAB": {"L*": 67, "a*": 0, "b*": -1, "C*": 1}, "sunlight_absorbed_by_an_opaque_piece_percent": 58, "daylight_through_a_10_nm_film_percent": 40, "width_of_hyperbolic_range_eV": 0.08, "absorption_of_a_small_sphere_in_water_um2_per_um3": {"400 to 700 nm": 15, "700 to 1350 nm": 6.2}, "mean_interband_ε2_from_800_to_2500_nm": 13}, "ground_state": {"method": "r²SCAN+rVV10", "program": "dft", "energy_above_hull_meV_per_atom": 38, "magnetic_order": "ferromagnetic"}, "notes_on_the_results": {"notes": ["The free electrons' plasma energy is 2.80 eV (3.3 across c and 1.4 along c). The plasmon is given for light polarised across c, where the crystal conducts best. That polarisation's ε₁ first rises through zero at 0.66 eV, but with an ε₂ of 10 that is too damped to count as a plasmon. The lowest zero that is sharp, or has little loss, is the plasmon at 8.10 eV.", "Up to 8 eV, the mean ε₂ of the transitions between bands has local peaks of 18 at 1.5 eV, 14 at 3.1 eV and 4.4 at 6.1 eV. For light polarised across c, the ε₂ of the transitions between bands is already over 1 at 0.3 eV, the lowest energy that is looked at, so no onset is given. A clear window, in which it stays under 1 just above the plasmon, is looked for only where the plasmon lies under 5 eV.", "At 633 nm, by axis, ε is 2.6 + 11i across c and 3.9 + 7.0i along c. Depending on the polarisation, it reflects 41% across c and 30% along c, a contrast of 11 points.", "The absorption of a small sphere of it in water has no strong, clear peak between 0.5 and 5 eV, but rises to 121 μm² per μm³ by 5 eV. The sphere's plasmon needs ε₁ near −3.5 and a small ε₂.", "From 0.48 eV to 0.56 eV the crystal is hyperbolic: ε₁ is negative for one polarisation and positive for another, and in both larger in size than ε₂. The loss matters least at 0.52 eV, where ε is −19 + 13i across c and 6.9 + 5.0i along c. Its lower end is set by the positive ε₁, and just beyond it ε is 5.1 + 5.4i along c. Its upper end is set by the negative ε₁, and just beyond it ε is −11 + 11i across c.", "The remaining notes are on the crystal's structure and ground state.", "Another structure of this formula, one built by analogy with a form of BaPt, in space group P6_3/mmc too but with its atoms arranged differently, lies 17 meV per atom below the crystal."]}, "run_times": {"this_property": ["r²SCAN+rVV10 single point with independent-particle optics (8 atoms, 484 k-points, 174 bands, k·p interpolation between the k-points, spin-polarised): 72 s on 16 vCPUs (Intel Xeon)."]}}